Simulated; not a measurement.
{"formula": "CrF5", "space_group": "Pbcm", "property": "magnetic ground state among collinear orders", "method": {"name": "r²SCAN+U+rVV10 (U = 1 eV on Cr)", "program": "dft", "known_error": "On oxides and halides with a U in our tests, it told rightly whether a magnet has a net moment or is an antiferromagnet in 158 of 184, missed measured ordered moments by 0.3 μB on average, and gave an order to 10 of 11 that really have none."}, "notes": ["The moments are spins alone, and a site's is that within a sphere whose radius is about 0.4 of its atom's shortest bond.", "A label such as F2 counts that element's sites, in the structure's order.", "In our tests on five chlorides and bromides, the gap in r²SCAN with a U was up to 1.5 eV too narrow. We have tested no fluoride, whose gap may be several eV too narrow."], "caution": "Some of these results are doubtful; see the notes after them.", "values": {"magnetic_order": "antiferromagnetic", "kind_of_order_is_decided_in_this_method": true, "net_moment_μB_per_formula_unit": 0.0, "site_moments_μB": {"Cr": [0.84, -0.84], "F2": [0.06, -0.06], "F3": [0.06, -0.06]}, "list_of_orders": [{"order": "the ground state's order (spins opposed in all of the Cr–Cr pairs at 3.67 Å, all at 4.72 Å, all at 4.93 Å and none at 5.20 Å)", "energy_meV_per_magnetic_atom": -3.5}, {"order": "spins opposed in all of the Cr–Cr pairs at 3.67 Å, none at 4.72 Å, all at 4.93 Å and all at 5.20 Å", "energy_meV_per_magnetic_atom": -3.4}, {"order": "spins opposed in all of the Cr–Cr pairs at 3.67 Å, all at 4.72 Å, none at 4.93 Å and none at 5.20 Å", "energy_meV_per_magnetic_atom": -2.9}, {"order": "spins opposed in all of the Cr–Cr pairs at 3.67 Å, none at 4.72 Å, none at 4.93 Å and all at 5.20 Å", "energy_meV_per_magnetic_atom": -2.9}, {"order": "parallel spins", "energy_meV_per_magnetic_atom": 0}]}, "structure": {"cell": {"a": 7.473, "b": 7.51, "c": 5.499}, "sites": [["Cr", "4d", 0.2409, 0.0886, 0.25], ["F", "4c", 0.1511, 0.25, 0], ["F", "4d", 0.0243, 0.0217, 0.25], ["F", "4d", 0.4196, 0.2277, 0.25], ["F", "8e", 0.3141, 0.5506, 0.5253]], "relaxed_in": "r²SCAN+U+rVV10 (U = 1 eV on Cr)", "starting_structure": "a calculated one from the Materials Project"}, "ground_state": {"method": "r²SCAN+U+rVV10", "program": "dft", "energy_above_hull_meV_per_atom": 0}, "notes_on_the_results": {"notes": ["By their coarse meshes of k-points, the list's energies can be several meV off.", "Spins are opposed in all of the Cr–Cr pairs at 3.67 Å and in all at 4.72 Å. The spins form alternating (001) layers, 2.7 Å apart.", "This is the lowest state found from 16 collinear starts. The list's distances and energies, per Cr, are from rougher runs with fewer k-points, on the structure relaxed from parallel spins. With the two compared states relaxed and with the full k-points, this state lies 3.5 meV per Cr below parallel spins. The list leaves out further states, from −2.0 up.", "The electrons with a U may settle in several states, and this is the lowest that a search found in this cell."]}}